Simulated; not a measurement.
{"formula": "Sc2Ni3Ge5", "space_group": "Cmc2_1", "property": "relaxed structure and formation energy", "method": {"name": "r²SCAN", "program": "dft", "known_error": "On alloys and other crystals with few anions or none in our tests, it missed measured formation enthalpies by 0.05 eV per atom and volumes by 1.5% on average. Its competing phases and elements may have used any of our builds. Put on one zero, their energies agreed within 0.13 meV per atom in nine of ten, but about one magnetic run in fifty ended in another state."}, "notes": ["A learned potential took the relaxation's first steps, and DFT finished it. No distortion of lower symmetry was looked for, except any that an order of spins or orbitals brings, so the crystal may be unstable against one.", "The hull is built from a list of measured and predicted phases of these elements, in the same method. Most of those were relaxed by a learned potential and then loosely by DFT, which in a few left the potential's cell as it was.", "In our tests the cohesive energies of 22 transition metals missed by 0.4 eV per atom on average, and a compound carries its elements' errors in proportion.", "The states at the Fermi level are averaged over about 0.1 eV.", "A label such as Sc1 counts that element's sites, in the structure's order.", "The formation energy is relative to hcp Sc (ferromagnetic in r²SCAN, unlike the real metal; the moments lower that metal by about 40 meV per Sc atom), ferromagnetic fcc Ni and diamond Ge.", "Our list of phases has no other structure of this formula, so none was compared."], "values": {"formation_energy_eV_per_atom": -0.523, "energy_above_hull_meV_per_atom": 55, "cohesive_energy_eV_per_atom": 4.66, "band_gap_eV": 0.0, "states_at_fermi_level_per_eV_per_atom": 0.34, "unenhanced_sommerfeld_coefficient_mJ_per_K2_per_mol_of_atoms": 0.8, "density_g_per_cm3": 6.91, "volume_Å3_per_atom": 15.12, "magnetic_order": "none", "dimensions_of_bonding": 3, "is_polar": true, "nearest_neighbours_Å": {"Ni–Ge": 2.3, "Sc–Ni": 2.57, "Sc–Ge": 2.78}, "neighbours": {"Sc1": "6 Ni at 2.57 to 3.34 Å, 8 Ge at 2.78 to 3.02 Å and 2 Sc at 3.44 Å", "Sc2": "9 Ge at 2.80 to 3.14 Å and 6 Ni at 3.00 to 3.25 Å", "Ni1": "6 Ge at 2.33 to 2.58 Å and 3 Sc (1 at 2.57 and 2 at 3.00 Å)", "Ni2": "7 Ge at 2.39 to 2.54 Å and 3 Sc (2 at 3.17 and 1 at 3.25 Å)", "Ni3": "5 Ge at 2.30 to 2.52 Å and 5 Sc (2 at 2.78, 2 at 3.03 and 1 at 3.12 Å)", "Ge1": "3 Ni (2 at 2.30 and 1 at 2.41 Å), 4 Sc (2 at 2.80, 1 at 2.89 and 1 at 2.94 Å) and 1 Ge at 2.90 Å", "Ge2": "4 Ni (1 at 2.33, 2 at 2.50 and 1 at 2.54 Å), 5 Ge (1 at 2.78, 2 at 2.82 and 2 at 3.05 Å) and 3 Sc (2 at 2.94 and 1 at 3.14 Å)", "Ge3": "3 Ni (2 at 2.39 and 1 at 2.47 Å), 4 Ge (1 at 2.78, 2 at 2.82 and 1 at 2.90 Å) and 3 Sc (2 at 2.80 and 1 at 3.05 Å)", "Ge4": "4 Ni (1 at 2.43, 1 at 2.44 and 2 at 2.58 Å), 1 Ge at 2.66 Å and 2 Sc at 2.96 Å", "Ge5": "4 Ni (1 at 2.43, 2 at 2.45 and 1 at 2.52 Å), 1 Ge at 2.66 Å and 5 Sc (2 at 2.78, 2 at 3.02 and 1 at 3.14 Å) [2 more Ge at 2.99 Å]"}, "shortest_distances_of_other_pairs_Å": {"Ni–Ni": 3.79}, "lowest_mixture_of_other_formulas": [{"formula": "Sc3Ni4Ge4", "space_group": "Immm", "share_of_atoms": 0.733, "formation_energy_eV_per_atom": -0.764, "structure_is_from": "the Materials Project"}, {"formula": "Ge", "share_of_atoms": 0.2}, {"formula": "NiGe", "space_group": "Pnma", "share_of_atoms": 0.067, "formation_energy_eV_per_atom": -0.263, "structure_is_from": "the Materials Project"}], "energy_above_that_mixture_meV_per_atom": 55}, "structure": {"cell": {"a": 3.975, "b": 23.248, "c": 6.544}, "sites": [["Sc", "4a", 0, 0.023, 0], ["Sc", "4a", 0, 0.3272, 0.0081], ["Ni", "4a", 0, 0.1048, 0.2655], ["Ni", "4a", 0, 0.2788, 0.4738], ["Ni", "4a", 0, 0.4472, 0.2225], ["Ge", "4a", 0, 0.0957, 0.632], ["Ge", "4a", 0, 0.2029, 0.1958], ["Ge", "4a", 0, 0.2139, 0.7731], ["Ge", "4a", 0, 0.3828, 0.5176], ["Ge", "4a", 0, 0.4533, 0.8373]], "relaxed_in": "r²SCAN", "before_relaxation": {"source": "a calculated one from the Alexandria database", "space_group": "Cmc2_1", "cell": {"a": 4.013, "b": 23.468, "c": 6.601}, "sites": [["Sc", "4a", 0, 0.0227, 0], ["Sc", "4a", 0, 0.3269, 0.0034], ["Ni", "4a", 0, 0.1045, 0.2666], ["Ni", "4a", 0, 0.2782, 0.4729], ["Ni", "4a", 0, 0.4476, 0.2204], ["Ge", "4a", 0, 0.0965, 0.634], ["Ge", "4a", 0, 0.2029, 0.1955], ["Ge", "4a", 0, 0.2128, 0.7716], ["Ge", "4a", 0, 0.3825, 0.5142], ["Ge", "4a", 0, 0.4534, 0.8366]]}}, "notes_on_the_results": {"notes": ["The relaxed crystal is itself among the listed phases, one from Alexandria.", "No lower state came from starting with parallel or opposed spins."]}, "run_times": {"relaxation_and_ground_state": ["The learned potential PET-OMat, first guess at the structure, which DFT may not use (20 atoms): 10 s on 4 vCPUs (AMD EPYC).", "r²SCAN single point, 11 runs: from 21 s (20 atoms, 120 k-points, light settings) to 4.6 min (40 atoms, 60 k-points, spin-polarised, light settings) on 4 vCPUs, summing to 21 min.", "r²SCAN relaxation (20 atoms, 120 k-points, 5 steps): 1.8 min on 4 vCPUs (Intel Xeon 6975P-C).", "r²SCAN single point with band energies (20 atoms, 144 k-points, bands at 174 k-points): 5.9 min on 4 vCPUs (Intel Xeon).", "Together these used 1.9 vCPU-hours."]}}